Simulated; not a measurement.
{"step": "CNH* → CN* + H*", "face": "TiN(100)", "about": "Part of a network of reactions for the thermal atomic layer deposition of TiN on itself. The slab was cut from the crystal at rev-vdW-DF2's lattice (a = 4.230 Å), and is 6.4 Å thick, with its lowest 50% of atoms held and N and Ti outermost. In rev-vdW-DF2 it had the lowest surface energy of 6 endings with the film's own formula, of 6 low-index faces that aren't polar, each in its smallest cell. In rev-vdW-DF2's tests of this slab with Cl, CO and an adatom, a finer k-mesh than the energies' moved an energy of adsorption by up to 0.03 eV (1.4%), a wider cell (where the site was the same) by 0.010 eV (0.5%), and more held layers by 0.12 eV (6.2%), where the percentages are of those energies' mean size. Its low work function can bring the program's warning of density in the vacuum, but 7.5 Å more vacuum moved the energies of NH₃, NH₂ and Br by under 0.001 eV (0.1% of their binding). Vibrations are taken on a rigid slab, so by the reduced mass the stretch of a bond to one of its N, other than H's, can be a quarter or more too low.", "method": "Plane-wave PAW DFT in our DFT code. rev-vdW-DF2 made the structures and vibrations, from starts that learned potentials proposed, and r²SCAN+rVV10, optB88-vdW and RPBE are single points on those structures. optB88-vdW is close kin to rev-vdW-DF2, so their agreement shows little, and RPBE has no dispersion, so it binds large fragments too weakly. A star marks what is adsorbed. Each fragment is alone in its cell on a clean face, where a film that grows is crowded and rough. Energies are electronic, with no zero-point energy unless they say so. The slab is Ti48N48, with its lowest 48 atoms held, in a cell of 1.07 nm² by 25 Å, with a dipole correction. Its k-mesh is 2×2 shifted for structures and 3×3 for energies, which are extrapolated from a Gaussian smearing of 0.2 eV. Each energy had a search for lower electronic states. rev-vdW-DF2's also tested for a magnet, and the other methods have spin only where it found one. Wavenumbers are with the slab held still, so by the reduced mass the stretch of a bond to one of its atoms is too low, by up to about half where that atom is much the lighter. Reactants and products are each at their lowest found, and apart, from runs that aren't among those timed here. Atoms count as bonded within 1.22 times the sum of their covalent radii plus 0.1 Å, and hollows of different stacking aren't told apart.", "search": "The learned potential PET-MAD began 18 scans and 40 guesses with the bonds half made, and refined the lowest, which it also tried at 24 other places. Another learned potential climbed from 32 copies of the lowest tops. DFT tried 3 of the lowest paths, and a lower one may exist. Moves between sites and conformers are taken to be faster than the step. One calculator jumped between all these structures, which is the likely cause of any warning on its trajectory's energy.", "known_errors": ["Against 15 barriers of small molecules on Ru, Rh, Ir and NiAl, derived from measurements (three are those of functionals that match molecular beams, one of them RPBE), the mean absolute error was 0.41 eV (46% of the mean size) in rev-vdW-DF2, 0.50 (55%) in r²SCAN+rVV10, 0.35 (39%) in optB88-vdW and 0.16 (18%) in RPBE. On average rev-vdW-DF2 put the 7 from the gas 0.56 eV (77%) too low, the 5 splittings on the surface 0.29 eV (31%) too low and the 3 recombinations 0.28 eV (22%) too high. In rev-vdW-DF2, 29 differences between them of over 0.2 eV (0.87 on average) were 58% off, and 86% had the right sign. So rev-vdW-DF2 missed our pass mark (0.2 eV and 25%, with differences under 50% off and 85% right in sign). RPBE met it. Trends between faces are barely tested. No measured case had a halogen, a precursor or a large ligand, or was on Mo or a silicide.", "A random 162 steps were searched again on PET-MAD alone, about three times as hard and from another seed. In rev-vdW-DF2 its top was over 0.1 eV lower (about 14% of a typical barrier) in 24, and that much higher in 11. Only 10 of the lower ones were converged saddles that lead to the products, and those were at most 0.5 eV lower.", "As a test of the program alone, VASP made r²SCAN+rVV10 single points on the same structures for 1099 steps of smaller fragments without spin. Its barriers differed from our DFT code's by a mean 0.004 eV (0.6% of their mean size), and by at most 0.03."], "outcome": "The top is a saddle that was converged on DFT's forces, with a negative curvature along its mode. DFT relaxations from its two sides gave the structures before and after it. Those could stop at 0.05 eV/Å, so either may be a shelf and no true minimum.", "top_above_the_reactants_eV": {"rev-vdW-DF2": 0.75, "r²SCAN+rVV10": 0.76, "optB88-vdW": 0.66, "RPBE": 0.51, "range": "0.25 eV, 37% of their mean size (0.10 eV without RPBE)"}, "reaction_energy_eV": {"rev-vdW-DF2": -0.2, "r²SCAN+rVV10": -0.44, "optB88-vdW": -0.43, "RPBE": -0.42, "range": "0.24 eV, 64% of their mean size (0.24 eV without RPBE)", "signs": "agree"}, "rates": {"about": "By transition-state theory, at kT/h over the highest in free energy of the top and the two sides, with no tunnelling, diffusion or count of equivalent paths. Where two fragments meet, a constant is per site, and is to be multiplied by both coverages. The adsorbate's atoms vibrate harmonically on a rigid slab, with imaginary modes and those under 50 cm⁻¹ raised to that, which understates the entropy of what is loosely bound.", "°C": [200, 300, 400], "forward": {"rev-vdW-DF2_zero_point_change_to_the_top_eV": -0.22, "rev-vdW-DF2_prefactor_over_the_top_at_300_°C_per_s": "3.9e+14", "log10_rate_constant_per_s": {"rev-vdW-DF2": [8.8, 9.9, 10.8], "r²SCAN+rVV10": [8.7, 9.8, 10.7], "optB88-vdW": [9.7, 10.7, 11.4], "RPBE": [11.3, 12.0, 12.5], "range": [2.6, 2.2, 1.8], "range_without_RPBE": [1.0, 0.9, 0.7]}}, "backward": {"rev-vdW-DF2_zero_point_change_to_the_top_eV": -0.02, "rev-vdW-DF2_prefactor_over_the_top_at_300_°C_per_s": "4.8e+13", "log10_rate_constant_per_s": {"rev-vdW-DF2": [3.8, 5.5, 6.8], "r²SCAN+rVV10": [1.1, 3.3, 4.9], "optB88-vdW": [2.2, 4.3, 5.7], "RPBE": [3.9, 5.7, 6.9], "range": [2.8, 2.4, 2.0], "range_without_RPBE": [2.7, 2.2, 1.9]}}}, "in_rev-vdW-DF2": {"apart": {"CNH*": "C to 1 N and 2 Ti; N to 1 Ti", "CN*": "C to 2 Ti; N to 1 Ti", "H*": "H to 1 Ti"}, "along_the_path": {"before": {"eV_against_the_top_on_the_structures_mesh": -0.04, "parting_N2–H3_Å": 1.05, "bonded": "no bond to the slab"}, "top": {"eV_against_the_top_on_the_structures_mesh": 0.0, "parting_N2–H3_Å": 1.2, "bonded": "N to 1 Ti"}, "after": {"eV_against_the_top_on_the_structures_mesh": -0.59, "parting_N2–H3_Å": 2.11, "bonded": "N to 1 Ti; H to 1 N"}}, "at_the_top": {"bonds_to_the_slab_Å": {"N2–Ti(s)": [2.55]}, "own_bonds_Å": {"C1–N2": 1.18, "N2–H3": 1.2}, "bader_charge_e": -0.21, "bader_charges_e": {"C1": 0.79, "N2": -1.5, "H3": 0.51}, "work_function_eV": {"clean": 3.17, "with_it": 3.92}, "d_band_centre_of_the_bonded_atoms_when_clean_eV": 0.79, "largest_move_of_a_slab_atom_Å": 0.08, "wavenumbers_cm-1": "642i 47 107 134 166 442 998 1300 2027", "structure_Å": "C1 0.00 0.00 2.69; N2 -0.21 1.09 2.28; H3 -0.36 1.86 1.37; Ti(s) -0.03 0.19 -0.10"}}, "run_times": ["a search for a fragment's poses with the learned potential PET-MAD (99 atoms): 130 s on 16 vCPUs (AMD EPYC).", "a search for a step's saddles with the learned potential PET-MAD (99 atoms): 811 s on 16 vCPUs (Intel Xeon).", "rev-vdW-DF2 search for a saddle and its ends in our DFT code, with the learned potential PET-MAD choosing the steps (99 atoms): 802 s on 16 vCPUs (AMD EPYC).", "rev-vdW-DF2 relaxation of a slab in our DFT code (96 atoms): 72 s on 16 vCPUs (Intel Xeon).", "rev-vdW-DF2 single point on a slab in our DFT code, with a search for lower electronic states, 3 runs (96 to 99 atoms): 53 to 339 s each on 16 vCPUs (AMD EPYC, Intel Xeon).", "r²SCAN+rVV10 single point on a slab in our DFT code, with a search for lower electronic states, 2 runs (96 to 99 atoms): 141 to 684 s each on 16 vCPUs (AMD EPYC, Intel Xeon).", "optB88-vdW single point on a slab in our DFT code, with a search for lower electronic states, 2 runs (96 to 99 atoms): 53 to 120 s each on 16 vCPUs (AMD EPYC, Intel Xeon).", "RPBE single point on a slab in our DFT code, with a search for lower electronic states, 2 runs (96 to 99 atoms): 125 to 203 s each on 16 vCPUs (Intel Xeon).", "searches for saddles and their ends with a learned potential, and not DFT (99 atoms): 15 s on one shared H100.", "rev-vdW-DF2 force constants of an adsorbate by finite differences in our DFT code (99 atoms): 299 s on 16 vCPUs (AMD EPYC)."]}